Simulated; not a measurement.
{"formula": "Ra2UPuO6", "space_group": "Fm-3m", "property": "magnetic ground state among collinear orders", "method": {"name": "r²SCAN+U (U = 1 eV on uranium and 1 eV on Pu)", "program": "dft", "known_error": "Our tests don't give its error for the magnetic order of a compound of Np or Pu, and it can choose the wrong order, or give one to a crystal that really has none."}, "notes": ["The moments are spins alone, and a site's is that within a sphere whose radius is about 0.4 of its atom's shortest bond.", "The values with spin–orbit coupling rest on a further run, with no atom moved and the spins started along c. All the others leave it out. A small change in an actinide's spin doesn't show that the coupling matters little.", "Nearly all the compounds of Ra from which the hull is built are copies of like elements' compounds, so a missing competing phase is likelier than usual.", "The moments on uranium and plutonium are the spins alone, without the orbital moment, which opposes the spin and is usually as large or larger. The real moments on uranium and plutonium, and their order, may be quite different, or they may vanish. With five 5f electrons plutonium's real moment is about 1 μB at most, and with six it is zero, so a larger spin here doesn't mean a larger real moment.", "In our tests on UO₂, CeO₂ and CeF₃, the gap in r²SCAN+U was about 1 to 3 eV too narrow (against the measured gaps in Chen and Kaltsoyannis, J. Phys. Chem. C 126, 11426, 2022; Lukens et al., Chemical Science, 2023; and Itoh et al., Journal of Luminescence, 2009).", "With spin–orbit coupling a gap in r²SCAN+U is usually too narrow, so it needn't be nearer the real one than the gap without."], "caution": "Some of these results are doubtful; see the notes after them.", "structure": {"cell": {"a": 8.958}, "sites": [["Ra", "8c", 0.25, 0.25, 0.25], ["U", "4a", 0, 0, 0], ["Pu", "4b", 0.5, 0.5, 0.5], ["O", "24e", 0.2407, 0, 0]], "relaxed_in": "r²SCAN+U (U = 1 eV on uranium and 1 eV on Pu)", "starting_structure": "a guess, made by putting other elements into another crystal's structure, with its cell estimated from like compounds, by learned potentials and a fit to DFT's volumes"}, "values": {"magnetic_order": "antiferromagnetic", "kind_of_order_is_decided_in_this_method": true, "net_moment_μB_per_formula_unit": 0.0, "site_moments_μB": {"U": [0.93, -0.93], "Pu": [4.32, -4.32], "O": [0.04, -0.04, 0.0]}, "with_spin_orbit": {"sizes_of_spin_moments_μB": {"U": 0.88, "Pu": 4.14}}, "without_it_on_the_same_k_points": {"sizes_of_spin_moments_μB": {"U": 0.93, "Pu": 4.32}}, "list_of_orders": [{"order": "the ground state's order (spins opposed in 1/3 of the Pu–U pairs at 4.48 Å)", "energy_meV_per_magnetic_atom": -1.5}, {"order": "parallel spins", "energy_meV_per_magnetic_atom": 0}, {"order": "spins opposed in half of the Pu–U pairs at 4.48 Å", "energy_meV_per_magnetic_atom": 5.2}, {"order": "Pu opposed to U (spins opposed in all of the Pu–U pairs at 4.48 Å)", "energy_meV_per_magnetic_atom": 11.1}]}, "ground_state": {"method": "r²SCAN+U", "program": "dft", "energy_above_hull_meV_per_atom": 0}, "notes_on_the_results": {"notes": ["By their coarse meshes of k-points, the list's energies can be several meV off.", "Spins are opposed in 1/3 of the Pu–U pairs at 4.48 Å and in 2/3 of the Pu–Pu pairs at 6.33 Å. The spins form alternating (100) layers, 4.5 Å apart. The pairs that O bridges at over 140° are Pu–O–U at 4.48 Å (180°), 1/3 opposed.", "This is the lowest state found from five collinear starts. The list's distances and energies, per U or Pu atom, are from rougher runs with fewer k-points, on the structure relaxed from parallel spins. With the two compared states relaxed and with the full k-points, this state lies 1.4 meV per U or Pu atom below parallel spins. The list leaves out further states, from +11.9 up.", "An order of the f orbitals strains the crystal by up to 0.3% and shifts atoms by up to 0.01 Å, which is averaged out in the structure that is given. Before that averaging, Pu has 6 O (4 at 2.31 and 2 at 2.34 Å).", "The electrons with a U may settle in several states, and this is the lowest that a search found in this cell. The orbitals with a U have less symmetry than the starting structure, and the atoms were free to follow."]}}